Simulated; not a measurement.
{"formula": "YCu9Si2", "space_group": "I4_1/amd", "property": "orbital make-up of the electronic states", "method": {"name": "r²SCAN, with Löwdin's projections of the states", "program": "our DFT code", "known_error": "In our tests on 61 crystals, our DFT code and VASP agreed within 0.05 eV on a centre and 1 point on a share nine times in ten, but another choice of orbitals often changes a share by 10 to 60% of itself, and typically moves a centre by 0.1 eV, or by 0.3 for an early metal's d and 0.7 for a metal's p."}, "notes": ["Our DFT code projects the states on free atoms' orbitals, made orthogonal by Löwdin's method, and our own script averages over energy, so counts and shares are approximate.", "A shell's centre is the mean energy of the middle 80% of its filled states, over all its element's atoms, and its marks are the means around their 10% and 90% points. Its count includes its share of the bonds, so a formally empty shell has one too.", "Energies are from the Fermi level, and states are counted down to −12 eV, or −17 for Y 4d and Si 3p. A shell may have gaps between its marks, so its centre is a mean and needn't be a level. Weight in a distant band can pull a mark far out, and the centre too.", "Densities of states are of both spins, and are converged to about 5%, except beside narrow peaks and in dips. Those at the Fermi level are averaged over about 0.1 eV, so beside a steep edge they take in its tail.", "The rest of the states lies in shells that aren't named, such as most elements' outer s, or in no orbital, as between the atoms. Most metals' empty p shells aren't projected on, so their neighbours' counts and shares take in part of that weight.", "The d shell of Y is wide enough to take in part of the neighbours' states, so its weight in the filled states and at the Fermi level can be too high."], "values": {"filled_shells": {"Y 4d": {"electrons_per_atom": 2.2, "centre_eV": -2.47, "lower_mark_eV": -6.1, "upper_mark_eV": -0.2}, "Cu 3d": {"electrons_per_atom": 9.7, "centre_eV": -3.33, "lower_mark_eV": -4.7, "upper_mark_eV": -2.1}, "Si 3p": {"electrons_per_atom": 3.5, "centre_eV": -4.16, "lower_mark_eV": -7.1, "upper_mark_eV": -0.5}}, "states_at_the_fermi_level_per_eV_per_atom": 0.51, "mean_states_per_eV_per_atom_in_ranges_from_the_fermi_level": {"−1.5 to 0 eV": 0.45, "−0.3 to 0 eV": 0.5, "0 to 0.3 eV": 0.39, "0 to 1.5 eV": 0.24}, "shares_at_the_fermi_level_percent": {"Cu 3d": 25, "Si 3p": 24, "Y 4d": 20, "the rest": 30}, "states_at_the_fermi_level_per_eV_per_atom_of_its_element": {"Y 4d": 1.22, "Cu 3d": 0.17, "Si 3p": 0.74}}, "structure": {"origin_choice": 2, "cell": {"a": 9.92, "c": 6.385}, "sites": [["Y", "4a", 0, 0.75, 0.125], ["Cu", "4b", 0, 0.25, 0.375], ["Cu", "32i", 0.1226, 0.0445, 0.1861], ["Si", "8d", 0, 0, 0.5]], "relaxed_in": "r²SCAN", "starting_structure": "a calculated one from the Alexandria database"}, "ground_state": {"method": "r²SCAN", "program": "our DFT code", "energy_above_hull_meV_per_atom": 41, "magnetic_order": "none"}, "notes_on_the_results": {"notes": ["Within 1.5 eV of the Fermi level the density of states, per eV and atom and averaged over about 0.1 eV, is highest (0.54) at −1.10 eV. Within 1.5 eV of the Fermi level it is lowest (0.16) at +1.20 eV."]}, "run_times": {"this_property": ["Our DFT code, r²SCAN single point with density of states (24 atoms, 7×7×7 k-mesh, 12×12×12 k-mesh for the density of states): 3.1 min on 16 vCPUs (Intel Xeon)."]}}